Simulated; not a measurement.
{"formula": "InSn4As5", "space_group": "R3m", "property": "band gap", "method": {"name": "HSE06, without phonons or spin–orbit coupling, but for the values that name the coupling", "program": "dft", "known_error": "In our tests on 27 semiconductors to which it gave under 1 eV, HSE06 missed the measured gap by 0.2 eV on average."}, "notes": ["HSE06's band edges were sought on its k-mesh, at points where the ground state's bands lie at or near their edges, and where its own levels pointed to a narrower gap. So a place that symmetry doesn't fix is usually taken from those bands, and is only rough.", "The change that spin–orbit coupling makes to the gap is from HSE06 made self-consistent with it.", "Coordinates of k are in the reciprocal axes of the conventional cell."], "values": {"band_gap_eV": 0.65, "gap_type": "indirect", "valence_top_at": "near k = (0.06, 0.06, 0)", "conduction_bottom_at": "Γ", "least_direct_gap_eV": 0.75, "least_direct_gap_at": "Γ", "band_gap_with_spin_orbit_eV": 0.61, "least_direct_gap_with_spin_orbit_eV": 0.7}, "structure": {"cell": {"a": 4.119, "c": 65.685}, "sites": [["In", "3a", 0, 0, 0], ["Sn", "3a", 0, 0, 0.1947], ["Sn", "3a", 0, 0, 0.3887], ["Sn", "3a", 0, 0, 0.6074], ["Sn", "3a", 0, 0, 0.8017], ["As", "3a", 0, 0, 0.155], ["As", "3a", 0, 0, 0.3492], ["As", "3a", 0, 0, 0.546], ["As", "3a", 0, 0, 0.7399], ["As", "3a", 0, 0, 0.9606]], "relaxed_in": "r²SCAN+rVV10", "starting_structure": "a calculated one from the Alexandria database"}, "ground_state": {"method": "r²SCAN+rVV10", "program": "dft", "energy_above_hull_meV_per_atom": 106, "band_gap_eV": 0.39, "band_gap_with_spin_orbit_eV": 0.36, "magnetic_order": "none"}, "notes_on_the_results": {"notes": ["At their nearest, the two edges' k-points lie 0.18 Å⁻¹ apart."]}, "run_times": {"this_property": ["HSE06 single point with band energies, 2 runs (10 atoms): 15 s (16 k-points, bands at 1 k-point) and 51 s (49 k-points, bands at 6 k-points) on 16 vCPUs (AMD EPYC).", "HSE06+SOC single point with band energies (10 atoms, 16 k-points, bands at 1 k-point): 70 s on 32 vCPUs (AMD EPYC).", "Together these used 55 vCPU-minutes."]}}